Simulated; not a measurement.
{"formula": "Ag3Ge5P6", "space_group": "I-43m", "property": "large polarons", "method": {"name": "r²SCAN, by Fröhlich's model and Feynman's solution of it, from the band masses, the Born charges and the vibrations at Γ", "program": "dft", "known_error": "In our tests on six simple semiconductors and halides, the electrons' coupling lay within 20% of the value that follows from measurements in five (listed by Devreese, arXiv:cond-mat/0004497) and was half of it in CuCl (whose measured phonon we took from memory), and holes, edges of d or f bands and compounds of Pb, Bi or Po weren't tested."}, "notes": ["Masses are in electron masses, at the polar phonons' energy from each band edge, and α is the Fröhlich coupling. The model leaves out short-range forces, which can trap a carrier whatever its α.", "Here k is in the reciprocal vectors of the cell that is given."], "caution": "Some of these results are doubtful; see the notes after them.", "structure": {"cell": {"a": 10.358}, "sites": [["Ag", "12e", 0.1951, 0, 0], ["Ge", "8c", 0.2123, 0.2123, 0.2123], ["Ge", "12d", 0.25, 0.5, 0], ["P", "24g", 0.1284, 0.1284, 0.6391]], "relaxed_in": "r²SCAN", "starting_structure": "a measured one from the Crystallography Open Database"}, "values": {"electron_frohlich_coupling": null, "electron_polaron_binding_meV": null, "electron_polaron_mass_m_e": null, "hole_frohlich_coupling": null, "hole_polaron_binding_meV": null, "hole_polaron_mass_m_e": null, "mean_longitudinal_polar_phonon_meV": null}, "ground_state": {"method": "r²SCAN", "program": "dft", "energy_above_hull_meV_per_atom": 0, "magnetic_order": "none"}, "notes_on_the_results": {"notes": ["A polar vibration is so soft that the coupling depends on small errors in the forces. The lowest polar one lies at 56 cm⁻¹, and its kinetic energy is 59% Ag, 30% Ge and 11% P. Adding (2.5 meV)² to the square of each vibration's energy changes the coupling by more than our limit of 8%.", "ε∞ is 15.73 and ε₀ is 18.1, and 1/ε∞ − 1/ε₀, as a mean over directions, is 0.00824. The longitudinal polar modes that screen most lie between 7 and 46 meV. One mean stands for them only roughly. Of all this, only ε∞ counts as a value.", "Electrons, at a point near k = (0.69, 0, 0): the conductivity mass is 0.20, and α uses ⟨√m⟩² = 0.20. Summed over the polar modes, α is 0.11, and with a mean phonon of 18 meV the length √(ħ/2mω) is 32.5 Å. The polaron is bound by 2.0 meV, and its mass is 0.21. None of these numbers for the electrons counts as a value, since they rest on that soft vibration.", "Holes, at a point near k = (0.73, 0.25, 0.18): the conductivity mass is 0.73, and α uses ⟨√m⟩² = 1.2. Summed over the polar modes, α is 0.28, and with a mean phonon of 18 meV the length √(ħ/2mω) is 13.3 Å. The polaron is bound by 4.9 meV, and its mass is 0.80. With the band's anisotropy, the coupling is taken to add to the polaron's mass as α = 0.52 would in a round band. By direction and band, the masses run from about 0.21 to 6.1 or more, so one mass stands for them only roughly. None of these numbers for the holes counts as a value, since they rest on that soft vibration.", "The lowest vibration at Γ, at 19 cm⁻¹, is too near zero to tell whether the crystal would distort.", "With so narrow a calculated gap, ε∞ and a light band's mass can be far off, and the polarons' values with them.", "The remaining notes are on the crystal's structure and ground state.", "At its size, the gap in r²SCAN is typically 20 to 40% too narrow, by our tests, and can be under half the real one."]}, "run_times": {"this_property": ["r²SCAN DFPT Γ-point phonons, permittivity and Born charges with their ground state (28 atoms, 5×5×5 k-mesh, further k-points of its own for the field's response): 9.4 min on 16 vCPUs (AMD EPYC).", "r²SCAN single point with band energies, 2 runs (28 atoms, 4×4×4 k-mesh): 43 s (bands at 50 k-points) and 2.8 min (bands at 393 k-points) on 16 vCPUs (AMD EPYC).", "r²SCAN single point with band energies, 2 runs (28 atoms, 4×4×4 k-mesh, bands at 1 k-point): 27 to 28 s each on 4 vCPUs (AMD EPYC).", "Together these used 3.5 vCPU-hours."]}}